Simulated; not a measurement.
{"formula": "Cu3PSe2S2", "space_group": "Pmn2_1", "property": "quasiparticle band gap", "method": {"name": "G₀W₀ from r²SCAN with the DFT code's correction for the incomplete basis, without phonons or spin–orbit coupling, but for the values that name the coupling", "program": "The DFT code, with the basis correction from", "known_error": "In our tests on 40 compounds of Cu, G₀W₀ from r²SCAN with the basis correction and the self-energy's diagonal alone missed 26 measured band gaps by 0.3 eV on average (by 14% in the median) and by 0.8 at worst, and was too wide in 6 and too narrow in 20. It lay from 0.19 eV below to 0.78 eV above the 14 measured optical gaps, which excitons can lower, and differed from them by 7% in the median. Spin–orbit coupling was included in those tests."}, "notes": ["For the gap with spin–orbit coupling, each band edge is moved as the coupling moves it in r²SCAN."], "values": {"band_gap_eV": 1.48, "gap_type": "direct", "valence_top_at": "Γ", "conduction_bottom_at": "Γ", "least_direct_gap_eV": 1.48, "numerical_error_eV": 0.25, "quasiparticle_weight_at_valence_top": 0.72, "quasiparticle_weight_at_conduction_bottom": 0.76, "gap_between_the_same_states_in_r²SCAN_eV": 0.81, "gap_between_the_same_states_with_bare_exchange_eV": 8.6, "band_gap_with_spin_orbit_eV": 1.47, "least_direct_gap_with_spin_orbit_eV": 1.47}, "structure": {"cell": {"a": 7.371, "b": 6.509, "c": 6.238}, "sites": [["Cu", "2a", 0, 0.1721, 0], ["Cu", "4b", 0.2476, 0.3406, 0.4621], ["P", "2a", 0, 0.8188, 0.492], ["Se", "2a", 0, 0.1435, 0.6127], ["Se", "2a", 0, 0.8241, 0.1311], ["S", "4b", 0.2348, 0.6623, 0.6016]], "relaxed_in": "r²SCAN", "starting_structure": "a calculated one from the Materials Project"}, "ground_state": {"method": "r²SCAN", "program": "dft", "energy_above_hull_meV_per_atom": 19, "band_gap_eV": 0.81, "magnetic_order": "none"}, "notes_on_the_results": {"notes": ["On 32 k-points, with the screening and the empty bands cut off at 100 eV, G₀W₀'s gap is an unconverged 1.20 eV between the final edge states. Extrapolating the mesh, from 16 and 32 points, changes that by +0.03 eV. The DFT code's own correction for the incomplete basis, taken from two further runs on that finer mesh, one without it and one with it and with the program's own choice of bands and screening cutoff, changes it by +0.25 eV. The numerical error is about ±0.25 eV, mostly from the basis. The basis's share of that error isn't measured for this crystal, but is taken as 40% of the correction, and at least 0.25 eV.", "The compact d levels of Cu converge very slowly with the basis in GW, so where they form a band edge, the gap rests on the DFT code's correction for that basis, and may be off by a few tenths of an eV.", "Spin–orbit coupling changes r²SCAN's gap by under 0.02 eV.", "As is usual, this G₀W₀ takes only the self-energy's diagonal, and linearises the quasiparticle equation. The weights Z are from the runs without the basis correction.", "The DFT code gives the quasiparticle levels and their correction for the basis, and our own scripts extrapolate them in k-points and interpolate them onto a denser mesh of k-points."]}, "run_times": {"this_property": ["G₀W₀@r²SCAN quasiparticle energies with their ground state, 2 runs (16 atoms, 786 bands, 100 eV screening cutoff): 36 s (16 k-points) and 76 s (32 k-points) on 16 vCPUs (AMD EPYC).", "r²SCAN single point with band energies, 2 runs (16 atoms, 96 k-points): 32 s (bands at 6 k-points) and 33 s (bands at 1 k-point) on 4 vCPUs (AMD EPYC).", "G₀W₀@r²SCAN quasiparticle energies without the basis correction, with their ground state (16 atoms, 32 k-points, 786 bands, 100 eV screening cutoff): 5.2 min on 4 vCPUs (Intel Xeon).", "G₀W₀@r²SCAN quasiparticle energies with the basis correction, with their ground state (16 atoms, 32 k-points, 511 bands, 100 eV screening cutoff): 5.8 min on 4 vCPUs (Intel Xeon).", "r²SCAN+SOC single point with band energies (16 atoms, 54 k-points, with a search for the band edges over many further k-points): 30 s on 16 vCPUs (AMD EPYC).", "Together these used 86 vCPU-minutes."]}}